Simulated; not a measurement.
{"formula": "YCuOSe", "space_group": "P4/nmm", "property": "point defect", "of": {"defect": "Y vacancy"}, "method": {"name": "HSE06 supercell at one k-point, with the atoms held where r²SCAN left them after a search in PBEsol, and corrected for its size", "program": "VASP 6.6.1, with our DFT code for the band gap and the permittivities, and pydefect 0.10.1 for the correction"}, "notes": ["Charges from +1 to −3 were calculated, in a supercell of 64 atoms whose images lie 11.0 Å apart. There, at one mean-value k-point, away from Γ, VASP relaxed 24 defect structures with PBEsol, and then, with r²SCAN, the best at each charge that the defect held. A relaxation stops, often at its first step in the second functional, once it is predicted to gain under 4 meV more in the first or 8 meV in the second, and that gain is counted. One that runs out of steps may have up to 50 meV left. The size correction (after Kumagai and Oba) uses a static permittivity of 14 to 21 by axis.", "At a charge of −1 or above, the vacancy's holes can bond the anions around it in many ways. So further starting structures brought those anions together, or moved one towards the empty site. The most promising new structures, if any, were also relaxed in r²SCAN, and count where it finds them clearly lower. A still lower one isn't ruled out.", "The remaining notes are on the crystal's structure and ground state.", "r²SCAN puts Cu's and Ag's filled d levels too high, so such a compound's gap is typically 0.6 to 1.1 eV too narrow, and can close."], "caution": "Some of these results are doubtful; see the notes after them.", "values": {"host_band_gap_eV": 2.43, "stable_charges": null, "transition_levels": [{"charges": "0/-1", "above_valence_band_eV": null, "below_conduction_band_eV": null}, {"charges": "-1/-2", "above_valence_band_eV": null, "below_conduction_band_eV": null}, {"charges": "-2/-3", "above_valence_band_eV": null, "below_conduction_band_eV": null}]}, "structure": {"origin_choice": 2, "cell": {"a": 3.872, "c": 8.737}, "sites": [["Y", "2c", 0.25, 0.25, 0.3723], ["Cu", "2a", 0.75, 0.25, 0], ["O", "2b", 0.75, 0.25, 0.5], ["Se", "2c", 0.25, 0.25, 0.8185]], "relaxed_in": "r²SCAN", "starting_structure": "a calculated one from the Materials Cloud three-dimensional crystals database, as copied in the data set Massive Atomic Diversity"}, "ground_state": {"method": "r²SCAN", "program": "our DFT code", "energy_above_hull_meV_per_atom": 13, "magnetic_order": "none"}, "notes_on_the_results": {"notes": ["VASP then ran HSE06 on three of the defect's structures and on the perfect cell, with the atoms held. Those are the states that were stable in r²SCAN or might become so, and the hybrid hasn't tested any other charge. The valence-band top is the perfect cell's highest level, moved by r²SCAN's step from its k-point to the true top, and the gap of 2.4 eV is HSE06's by our DFT code.", "As the Fermi level rises through the gap, the defect's charge seems to go from 0 to −1, then −2, then −3. (0/−1) isn't settled: at a charge of 0, a further hole may well be held like the one before it, but this method can't show by how much. (−1/−2) isn't settled: at a charge of −1, a further hole may well be held like the one before it, but this method can't show by how much. (−2/−3) isn't settled: at a charge of −2, no state was found that holds its hole, but with a calculated band mass of 1.1 free-electron masses that would be bound too tightly for a hydrogen-like model. It isn't known whether the defect can turn positive.", "Counting from the valence-band top, the study from r²SCAN's energies, in the same gap, has (0/−1) not settled; (−1/−2) not settled; (−2/−3) not settled. Not all of that study's levels are settled.", "At a charge of −3, its 4 nearest O (at first 2.23 Å away) move about 0.2 Å outwards.", "In HSE06 some of the charge is in a band at a charge of −2, so that state is left out.", "These further numbers aren't settled. A state at a charge of −2 isn't counted, since some of the charge is in a band. If it is counted, then by HSE06's own states, at +1, −2 and −3, (−2/−3) lies 0.44 eV above the valence-band top. The energy of so spread a hole depends on the cell. At its one k-point, the perfect crystal's highest filled level lies 0.08 eV below the valence-band top, and the hole gains up to 0.12 eV by exchange with itself.", "HSE06 often makes so wide a gap too narrow, by a few tenths of an eV or, in the widest, by over 2 eV, so levels may lie further from one edge or both than is given, and one just inside the true gap may be missed."], "on_the_method": {"known_error": "This sort of defect wasn't checked systematically, but donors' levels deeper than 0.1 eV were 0.3 eV from measured ones on average, and anion vacancies' 0.5 eV."}}, "run_times": {"this_property": ["Our DFT code, r²SCAN single point (8 atoms, 72 k-points): 7 s on 4 vCPUs (AMD EPYC).", "Our DFT code, HSE06 single point with band energies (8 atoms, 72 k-points, bands at 1 k-point): 24 s on 16 vCPUs (AMD EPYC).", "Our DFT code, r²SCAN single point with band energies (8 atoms, 128 k-points, bands at 4 k-points): 8 s on 4 vCPUs (AMD EPYC).", "Our DFT code, r²SCAN DFPT Γ-point phonons, permittivity and Born charges with their ground state (8 atoms, 100 k-points, further k-points of its own for the field's response): 24 s on 16 vCPUs (AMD EPYC).", "pydefect, finite-size charge corrections, 27 runs: 2 to 3 s each on 4 vCPUs (AMD EPYC), summing to 58 s.", "Its runs, timed or not, include those on the perfect crystal, and the semilocal search for the defect's structures."]}}